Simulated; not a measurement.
{"formula": "CaCu2F6", "space_group": "I4/mmm", "property": "magnetic ground state among collinear orders", "method": {"name": "r²SCAN", "program": "dft", "known_error": "On insulators without a U in our tests, it told rightly whether a magnet has a net moment or is an antiferromagnet in 124 of 135, missed measured ordered moments by 0.4 μB on average, and gave an order to 9 of 22 that really have none. Its competing phases and elements may have used any of our builds. Put on one zero, their energies agreed within 0.13 meV per atom in nine of ten, but about one magnetic run in fifty ended in another state."}, "notes": ["The moments are spins alone, and a site's is that within a sphere whose radius is about 0.4 of its atom's shortest bond.", "A label such as F2 counts that element's sites, in the structure's order."], "caution": "Some of these results are doubtful; see the notes after them.", "structure": {"cell": {"a": 4.224, "c": 12.335}, "sites": [["Ca", "2a", 0, 0, 0], ["Cu", "4d", 0, 0.5, 0.25], ["F", "4e", 0, 0, 0.2411], ["F", "8g", 0, 0.5, 0.101]], "relaxed_in": "r²SCAN", "starting_structure": "a calculated one from the Alexandria database"}, "values": {"magnetic_order": "antiferromagnetic", "kind_of_order_is_decided_in_this_method": true, "net_moment_μB_per_formula_unit": 0.0, "site_moments_μB": {"Cu": [0.72, -0.72], "F2": [0.06, -0.06]}, "list_of_orders": [{"order": "the ground state's order (spins opposed in half of the Cu–Cu pairs at 2.99 Å, all at 4.22 Å and all at 6.18 Å)", "energy_meV_per_magnetic_atom": -13.1}, {"order": "spins opposed in half of the Cu–Cu pairs at 2.99 Å, all at 4.22 Å and none at 6.18 Å", "energy_meV_per_magnetic_atom": -9.9}, {"order": "spins opposed in half of the Cu–Cu pairs at 2.99 Å, half at 4.22 Å and half at 6.18 Å", "energy_meV_per_magnetic_atom": -9.7}, {"order": "spins opposed in all of the Cu–Cu pairs at 2.99 Å, none at 4.22 Å and all at 6.18 Å", "energy_meV_per_magnetic_atom": -3.6}, {"order": "parallel spins", "energy_meV_per_magnetic_atom": 0}]}, "ground_state": {"method": "r²SCAN", "program": "dft", "energy_above_hull_meV_per_atom": 82}, "notes_on_the_results": {"notes": ["By their coarse meshes of k-points, the list's energies can be several meV off.", "Another structure of this formula, one from Alexandria in space group C2/m, lies 33 meV per atom below the crystal.", "Spins are opposed in half of the Cu–Cu pairs at 2.99 Å and in all at 4.22 Å. The pairs that F bridges at over 140° are Cu–F–Cu at 4.22 Å (174°), all opposed.", "This is the lowest state found from nine collinear starts. The list's distances and energies, per Cu, are from rougher runs with fewer k-points, on the structure relaxed from parallel spins. With the two compared states relaxed and with the full k-points, this state lies 13.2 meV per Cu below parallel spins. The list leaves out further states, from −3.3 up. In the list, the state at 0 is a metal.", "Without a U, the gap in r²SCAN of a compound with moments on an open d shell can be several times too narrow."]}}